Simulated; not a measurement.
{"formula": "Y4BiAsTe2", "space_group": "P2/m", "property": "relaxed structure and formation energy", "method": {"name": "r²SCAN+rVV10", "program": "dft"}, "notes": ["A learned potential took the relaxation's first steps, and DFT finished it. No distortion of lower symmetry was looked for, except any that an order of spins or orbitals brings, so the crystal may be unstable against one.", "The values with spin–orbit coupling rest on a further run, with no atom moved. All the others leave it out.", "The hull is built from a list of measured and predicted phases of these elements, in the same method. Most of those were relaxed by a learned potential and then loosely by DFT, which in a few left the potential's cell as it was.", "In our tests the cohesive energies of 22 transition metals missed by 0.4 eV per atom on average, and a compound carries its elements' errors in proportion.", "Without spin–orbit coupling, which lowers free atoms of Tl, Pb, Bi and Po, the cohesive energy is too high.", "The states at the Fermi level are averaged over about 0.1 eV.", "A label such as Y1 counts that element's sites, in the structure's order.", "The formation energy is relative to hcp Y (ferromagnetic in r²SCAN+rVV10, unlike the real metal; the moments lower that metal by about 40 meV per Y atom), rhombohedral Bi, grey As and trigonal Te.", "Our list of phases has no other structure of this formula, so none was compared."], "structure": {"cell": {"a": 7.483, "b": 4.292, "c": 7.492, "beta": 109.15}, "sites": [["Y", "2m", 0.2251, 0, 0.7267], ["Y", "2n", 0.2353, 0.5, 0.2619], ["Bi", "1a", 0, 0, 0], ["As", "1f", 0, 0.5, 0.5], ["Te", "1e", 0.5, 0.5, 0], ["Te", "1g", 0.5, 0, 0.5]], "relaxed_in": "r²SCAN+rVV10", "before_relaxation": {"source": "a calculated one from the Alexandria database", "space_group": "P2/m", "cell": {"a": 7.527, "b": 4.314, "c": 7.556, "beta": 109.21}, "sites": [["Y", "2m", 0.2249, 0, 0.7254], ["Y", "2n", 0.2354, 0.5, 0.2639], ["Bi", "1a", 0, 0, 0], ["As", "1f", 0, 0.5, 0.5], ["Te", "1e", 0.5, 0.5, 0], ["Te", "1g", 0.5, 0, 0.5]]}}, "values": {"formation_energy_eV_per_atom": -1.552, "energy_above_hull_meV_per_atom": 29, "cohesive_energy_eV_per_atom": 5.05, "band_gap_eV": 0.0, "states_at_fermi_level_per_eV_per_atom": 0.41, "unenhanced_sommerfeld_coefficient_mJ_per_K2_per_mol_of_atoms": 0.97, "density_g_per_cm3": 6.54, "volume_Å3_per_atom": 28.41, "magnetic_order": "none", "formation_energy_with_spin_orbit_eV_per_atom": -1.542, "band_gap_with_spin_orbit_eV": 0.0, "states_at_fermi_level_with_spin_orbit_per_eV_per_atom": 0.41, "dimensions_of_bonding": 3, "is_polar": false, "nearest_neighbours_Å": {"Y–As": 2.89, "Y–Bi": 3.05, "Y–Te": 3.06}, "neighbours": {"Y1": "2 As at 2.91 Å, 1 Bi at 3.05 Å and 3 Te (1 at 3.07 and 2 at 3.20 Å)", "Y2": "1 As at 2.89 Å, 2 Bi at 3.05 Å and 3 Te (2 at 3.06 and 1 at 3.21 Å) [YAsTe₃, with angles of 87, 89, 93 and 180°]", "Bi": "6 Y at 3.05 Å [octahedron, angles 84 to 96°]", "As": "6 Y (2 at 2.89 and 4 at 2.91 Å)", "Te1": "6 Y (4 at 3.20 and 2 at 3.21 Å)", "Te2": "6 Y (4 at 3.06 and 2 at 3.07 Å)"}, "shortest_distances_of_other_pairs_Å": {"Y–Y": 3.92}, "lowest_mixture_of_other_formulas": [{"formula": "Y2AsTe", "space_group": "P6_3/mmc", "share_of_atoms": 0.5, "formation_energy_eV_per_atom": -1.787, "structure_is_by_analogy": true}, {"formula": "Y4Bi3Te", "space_group": "I4/mmm", "share_of_atoms": 0.333, "formation_energy_eV_per_atom": -1.272, "structure_is_from": "Alexandria"}, {"formula": "YTe", "space_group": "P6_3/mmc", "share_of_atoms": 0.167, "formation_energy_eV_per_atom": -1.578, "structure_is_by_analogy": true}], "energy_above_that_mixture_meV_per_atom": 29}, "notes_on_the_results": {"notes": ["Through its 2 As and 3 Te, Y1 shares edges with 8 Y, and corners with 9 Y (Y–As/Te–Y 90 to 180°). Through its 1 As and 3 Te, Y2 shares edges with 5 Y, and corners with 10 Y (Y–As/Te–Y 89 to 180°). That count leaves out Bi.", "The YTe in the mixture lies 35 meV per atom below a measured form, which is in space group Fm-3m (COD 9008769).", "No lower state came from starting with parallel spins."], "on_the_method": {"known_error": "On compounds with a large volume per atom in our tests, it missed measured formation enthalpies by 0.06 eV per atom and volumes by 1.7% on average. Its competing phases and elements may have used any of our builds. Put on one zero, their energies agreed within 0.13 meV per atom in nine of ten, but about one magnetic run in fifty ended in another state."}}, "run_times": {"relaxation_and_ground_state": ["The learned potential PET-MAD, first guess at the structure, which DFT may not use (8 atoms): 14 s on 4 vCPUs (AMD EPYC).", "r²SCAN+rVV10 single point, 2 runs (8 atoms): 18 s (128 k-points, light settings) and 20 s (48 k-points, spin-polarised) on 4 vCPUs.", "r²SCAN+rVV10 single point, 3 runs (8 atoms): from 6 s (128 k-points, spin-polarised, light settings) to 12 s (384 k-points) on 16 vCPUs (AMD EPYC), summing to 25 s.", "r²SCAN+rVV10 relaxation (8 atoms, 168 k-points, 5 steps): 15 s on 16 vCPUs (AMD EPYC).", "r²SCAN+rVV10 single point with band energies (8 atoms, 224 k-points, bands at 311 k-points): 13 s on 16 vCPUs (AMD EPYC).", "r²SCAN+rVV10 single point with density of states (8 atoms, 80 k-points, 640-point k-mesh for the density of states): 6 s on 16 vCPUs (AMD EPYC).", "r²SCAN+rVV10+SOC single point with density of states (8 atoms, 80 k-points, 640-point k-mesh for the density of states): 37 s on 16 vCPUs (AMD EPYC).", "Together these used 29 vCPU-minutes."]}}